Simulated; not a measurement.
{"formula": "C17H10FN3O2", "space_group": "P-1", "property": "refractive index and optical absorption", "method": {"name": "r²SCAN+rVV10 by independent particles, moved to HSE06's gap, without excitons, local fields, phonons or spin–orbit coupling", "program": "dft", "known_error": "In our tests on three crystals of molecules or rare-gas atoms the refractive index was 6 to 9% too high, partly because their relaxed cells are denser than the measured ones."}, "notes": ["Local fields, which are strong in a molecule or a molecular ion, would lower the index most along its bonds, and can halve the birefringence, though they hardly changed a carbonate's.", "The onsets rest on HSE06's gap, which is too narrow in such crystals, and leave out excitons, which lower a real edge and so take back much of that error, or reverse it. In our two tests, that gap lay 0.3 and 0.4 eV above the measured edge of absorption.", "Coordinates of k are in the reciprocal axes of the conventional cell.", "The remaining notes are on the crystal's structure and ground state.", "In a crystal of molecules, the gap in r²SCAN+rVV10 was typically 35 to 45% narrower than by G₀W₀ in our tests."], "values": {"refractive_index_at_long_wavelengths": 1.94, "electronic_permittivity": 3.74, "refractive_index_at_589_nm": 2.05, "refractive_index_at_589_nm_by_polarisation": {"at 27° from b": 1.56, "at 34° from a": 2.01, "at 33° from c": 2.49}, "birefringence_at_long_wavelengths": 0.743, "birefringence_at_589_nm": 0.932, "abbe_number": 8.4, "onset_of_direct_absorption_at_1_per_μm_eV": 3.11, "onset_above_band_gap_eV": 0.0, "onset_of_direct_absorption_at_10_per_μm_eV": 3.16, "direct_absorption_at_589_nm_per_μm": 0, "efficiency_of_an_ideal_solar_cell_0.5_μm_thick_by_direct_absorption_percent": 3.4}, "structure": {"cell": {"a": 5.642, "b": 7.274, "c": 15.568, "alpha": 80.45, "beta": 90, "gamma": 85.94}, "sites": [["C", "2i", 0.0123, 0.0434, 0.1146], ["C", "2i", 0.0069, 0.8533, 0.3537], ["C", "2i", 0.0226, 0.437, 0.2415], ["C", "2i", 0.0282, 0.6763, 0.581], ["C", "2i", 0.0568, 0.4913, 0.1529], ["C", "2i", 0.0833, 0.953, 0.197], ["C", "2i", 0.0697, 0.0494, 0.7322], ["C", "2i", 0.1056, 0.1552, 0.5673], ["C", "2i", 0.1268, 0.4066, 0.8968], ["C", "2i", 0.189, 0.2683, 0.377], ["C", "2i", 0.189, 0.5134, 0.7183], ["C", "2i", 0.2096, 0.5717, 0.6271], ["C", "2i", 0.214, 0.8691, 0.8957], ["C", "2i", 0.2966, 0.958, 0.7453], ["C", "2i", 0.3404, 0.3565, 0.8584], ["C", "2i", 0.3695, 0.8672, 0.8274], ["C", "2i", 0.3706, 0.4077, 0.7699], ["H", "2i", 0.1298, 0.0459, 0.0594], ["H", "2i", 0.102, 0.3644, 0.966], ["H", "2i", 0.2243, 0.4545, 0.124], ["H", "2i", 0.26, 0.8846, 0.207], ["H", "2i", 0.2727, 0.0955, 0.5476], ["H", "2i", 0.3702, 0.5326, 0.5943], ["H", "2i", 0.4177, 0.9563, 0.6913], ["H", "2i", 0.4807, 0.2752, 0.8981], ["H", "2i", 0.4558, 0.2043, 0.1621], ["H", "2i", 0.4683, 0.6327, 0.2623], ["O", "2i", 0.202, 0.3321, 0.2891], ["O", "2i", 0.3585, 0.1721, 0.4113], ["N", "2i", 0.0461, 0.7342, 0.4903], ["N", "2i", 0.2174, 0.7477, 0.367], ["N", "2i", 0.2424, 0.6755, 0.4487], ["F", "2i", 0.2858, 0.7791, 0.9759]], "relaxed_in": "r²SCAN+rVV10", "starting_structure": "a measured one from the Crystallography Open Database"}, "ground_state": {"method": "r²SCAN+rVV10", "program": "dft", "energy_above_hull_meV_per_atom": 315, "magnetic_order": "none"}, "notes_on_the_results": {"notes": ["Every transition is moved up by 0.67 eV, which makes the least direct gap 3.11 eV, as in HSE06. That is also its band gap, to within 0.02 eV.", "The transition across r²SCAN+rVV10's least direct gap, at the zone-boundary point k = (0.5, 0, 0), is forbidden or nearly so: its Kane energy 2|p|²/m is under 0.01 eV. The first transition at that point whose mean Kane energy is 1 eV or more lies 0.46 eV higher. But absorption is strong just above that gap, so the transition across the least direct gap doesn't describe the edge.", "Some polarisation reaches 1 per μm at 3.11 eV, and at 3.82 eV all of them do, a spread of 0.72 eV. The first polarisation lies at 46° from c and the last at 50° from b, 86° apart.", "Up to 10 eV, the mean ε₂, smoothed by 0.1 eV, has peaks of 3.6 at 3.3 eV, 2.5 at 3.8 eV, 3.9 at 5.0 eV and 5.0 at 5.9 eV.", "Sunlight (AM1.5G) offers 1.3 mA/cm² above the band gap of 3.10 eV, of which a film 500 nm thick on a mirror, with no reflection at its front, absorbs 1.3. With only the radiative loss of a perfect absorber with that gap, a film's efficiency would be 3.4%.", "The remaining notes are on the crystal's structure and ground state.", "Its volume ends 7% smaller than in the measured structure from which it began. The calculation leaves out thermal and zero-point expansion."]}, "run_times": {"this_property": ["HSE06 single point with band energies (66 atoms, 18 k-points, bands at 7 k-points): 83 s on 32 vCPUs (Intel Xeon).", "r²SCAN+rVV10 single point with independent-particle optics (66 atoms, 32 k-points, 16-point k-mesh for the optics, 267 bands, k·p interpolation between the k-points): 68 s on 16 vCPUs (Intel Xeon).", "r²SCAN+rVV10 single point with independent-particle optics (66 atoms, 32 k-points, 1 k-point for the optics, 85 empty bands): 29 s on 16 vCPUs (AMD EPYC).", "Together these used 70 vCPU-minutes."]}}